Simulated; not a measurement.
{"formula": "Cu2InVS4", "space_group": "Ama2", "property": "band gap", "method": {"name": "HSE06, without phonons or spin–orbit coupling, but for the values that name the coupling", "program": "dft", "known_error": "In our tests on nine compounds of Cu with an early transition metal, HSE06 was usually too wide, by 0.3 eV on average, and in two such oxides of Ag it was within 0.25."}, "notes": ["Coordinates of k are in the reciprocal axes of the conventional cell."], "values": {"band_gap_eV": 2.07, "gap_type": "indirect", "valence_top_at": "zone-boundary point k = (0, 0.5, 0.5)", "conduction_bottom_at": "Γ", "least_direct_gap_eV": 2.15, "least_direct_gap_at": "zone-boundary point k = (0, 0.5, 0.5)", "band_gap_with_spin_orbit_eV": 2.06}, "structure": {"cell": {"a": 7.333, "b": 18.231, "c": 5.378}, "sites": [["Cu", "4a", 0, 0, 0], ["Cu", "4b", 0.25, 0.1075, 0.4869], ["In", "4b", 0.25, 0.316, 0.3644], ["V", "4b", 0.25, 0.1075, 0.9862], ["S", "4b", 0.25, 0.0081, 0.749], ["S", "4b", 0.25, 0.2039, 0.7567], ["S", "8c", 0.006, 0.1066, 0.2208]], "relaxed_in": "r²SCAN", "starting_structure": "a calculated one from the Open Quantum Materials Database"}, "ground_state": {"method": "r²SCAN", "program": "dft", "energy_above_hull_meV_per_atom": 113, "band_gap_eV": 1.26, "magnetic_order": "none"}, "notes_on_the_results": {"notes": ["The gap with spin–orbit coupling is HSE06's, less the 0.01 eV that the coupling takes from the gap in r²SCAN on this structure."]}, "run_times": {"this_property": ["HSE06 single point with band energies (16 atoms, 48 k-points, bands at 2 k-points): 44 s on 16 vCPUs (AMD EPYC).", "r²SCAN+SOC single point with band energies (16 atoms, 36 k-points, with a search for the band edges over many further k-points): 84 s on 16 vCPUs (AMD EPYC).", "Together these used 34 vCPU-minutes.", "Of these, the runs added for a study of the band edges with spin–orbit coupling (methods run: r²SCAN+SOC) used 22 vCPU-minutes.", "A calculation may also rest on runs that weren't added for it."]}}